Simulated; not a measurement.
{"formula": "C13H16N4O3", "space_group": "P-1", "property": "band gap under pressure", "method": {"name": "r²SCAN+rVV10, from cells of slightly less and more volume with the shape and atoms relaxed, at 0 K", "program": "dft", "known_error": "In our tests of r²SCAN on nine mostly stiff crystals without moments, the gap's dE/d ln V was on average 1.0 eV from the measured one and its dE/dP 7 meV per GPa, though a soft crystal's error per GPa can be many times that."}, "notes": ["Its molecules, chains or layers are only weakly bound to one another, so the modulus, and any slope per GPa, is rough.", "The remaining notes are on the crystal's structure and ground state.", "In a crystal of molecules, the gap in r²SCAN+rVV10 was typically 35 to 45% narrower than by G₀W₀ in our tests."], "caution": "Some of these results are doubtful; see the notes after them.", "values": {"gap_slope_with_pressure_meV_per_GPa": -57.4, "gap_slope_with_log_volume_eV": 0.85, "least_direct_gap_slope_with_log_volume_eV": 0.56, "hydrostatic_bulk_modulus_GPa": 14.9}, "structure": {"cell": {"a": 6.799, "b": 7.377, "c": 14.174, "alpha": 85.17, "beta": 84.68, "gamma": 64.65}, "sites": [["C", "2i", 0.0102, 0.2467, 0.3172], ["C", "2i", 0.0704, 0.1647, 0.1604], ["C", "2i", 0.1334, 0.3553, 0.3014], ["C", "2i", 0.1628, 0.4449, 0.3784], ["C", "2i", 0.1669, 0.6052, 0.177], ["C", "2i", 0.1955, 0.2715, 0.1365], ["C", "2i", 0.2433, 0.2479, 0.0394], ["C", "2i", 0.2488, 0.3814, 0.2067], ["C", "2i", 0.3395, 0.153, 0.6179], ["C", "2i", 0.3678, 0.3265, 0.9695], ["C", "2i", 0.4069, 0.9198, 0.751], ["C", "2i", 0.468, 0.795, 0.3883], ["C", "2i", 0.4991, 0.2979, 0.218], ["H", "2i", -0.0087, 0.6717, 0.1707], ["H", "2i", 0.1156, 0.6873, 0.5456], ["H", "2i", 0.1471, 0.0831, 0.9504], ["H", "2i", 0.1994, 0.8374, 0.6039], ["H", "2i", 0.2013, 0.6862, 0.2296], ["H", "2i", 0.2456, 0.6269, 0.1091], ["H", "2i", 0.2042, 0.2532, 0.6628], ["H", "2i", 0.2832, 0.1551, 0.5482], ["H", "2i", 0.2706, 0.4857, 0.9509], ["H", "2i", 0.3297, 0.9024, 0.4296], ["H", "2i", 0.4128, 0.244, 0.9048], ["H", "2i", 0.4159, 0.7941, 0.3178], ["H", "2i", 0.4191, 0.6861, 0.85], ["H", "2i", 0.4746, 0.6143, 0.7303], ["H", "2i", 0.4872, 0.3538, 0.5771], ["H", "2i", 0.5167, 0.3125, 0.9989], ["O", "2i", 0.0183, 0.8563, 0.7513], ["O", "2i", 0.3522, 0.0559, 0.8041], ["O", "2i", 0.4002, 0.9478, 0.6561], ["N", "2i", 0.0364, 0.081, 0.0886], ["N", "2i", 0.0915, 0.7775, 0.6005], ["N", "2i", 0.1464, 0.134, 0.015], ["N", "2i", 0.1941, 0.5214, 0.4402]], "relaxed_in": "r²SCAN+rVV10", "starting_structure": "a measured one from the Crystallography Open Database"}, "ground_state": {"method": "r²SCAN+rVV10", "program": "dft", "energy_above_hull_meV_per_atom": 218, "band_gap_eV": 3.92, "magnetic_order": "none"}, "notes_on_the_results": {"notes": ["With 2% less and more volume (steps of 0.02 in ln V), and the shape and atoms relaxed, the pressure changes by +0.33 and −0.27 GPa, which is a bulk modulus of 14.9 GPa. Each 1% of volume changes a by 0.24%, b by 0.51% and c by 0.13%, and the angles too.", "The r²SCAN+rVV10 gap changes by −18 meV when squeezed and by +17 meV when stretched, so dE/d ln V is 0.85 eV and dE/dP is −57.4 meV per GPa.", "The least direct gap changes by −14 meV when squeezed and by +9 meV when stretched, so its dE/d ln V is 0.56 eV and its dE/dP is −37.3 meV per GPa.", "A slope of under 1 eV in the volume is within the method's error, so even its sign is unsure.", "The remaining notes are on the crystal's structure and ground state.", "Its volume ends 6% smaller than in the measured structure from which it began. The calculation leaves out thermal and zero-point expansion."]}, "run_times": {"this_property": ["r²SCAN+rVV10 relaxation in a fixed cell, 11 runs (72 atoms, 60 k-points): from 28 s (1 step) to 5.8 min (14 steps) on 16 vCPUs (Intel Xeon), summing to 27 min.", "r²SCAN+rVV10 single point with band energies, 3 runs (72 atoms, 18 k-points, bands at 38 k-points): 21 to 50 s each on 16 vCPUs (Intel Xeon), summing to 98 s.", "Together these used 7.7 vCPU-hours."]}}